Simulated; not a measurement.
{"formula": "Bi2GeO5", "space_group": "Cm", "property": "Raman spectrum", "method": {"name": "harmonic modes at Γ, from force constants, Born charges and Raman tensors by perturbation theory in r²SCAN, with Placzek's formula for a powder's areas at 532 nm and 300 K, off resonance", "program": "The DFT code, with our own scripts for the modes, their symmetries and their areas", "known_error": "In our tests on 40 insulators, half of 110 measured Raman lines were met within 1.4%, and nine in ten within 7%; the line of largest area was the one that is measured strongest in 8 of 10 crystals (whose spectra we took from memory), and no efficiency was set against a measured one."}, "notes": ["Strongest means of largest area. Widths aren't calculated, and a narrow line may stand taller.", "Only a few kinds of bond are examined in naming a mode's motion, so it may also stretch others.", "The vibrations are calculated without spin–orbit coupling, which can shift them with such heavy atoms.", "Stability away from Γ wasn't calculated.", "The remaining notes are on the crystal's structure and ground state.", "With spin–orbit coupling a gap in r²SCAN is usually too narrow, so it needn't be nearer the real one than the gap without."], "caution": "Some of these results are doubtful; see the notes after them.", "structure": {"cell": {"a": 7.539, "b": 8.147, "c": 5.646, "beta": 131.39}, "sites": [["Bi", "4b", 0, 0.229, 0], ["Ge", "2a", 0.0919, 0, 0.614], ["O", "2a", 0.4076, 0, 0.8607], ["O", "2a", 0.9104, 0, 0.7181], ["O", "2a", 0.9328, 0, 0.2095], ["O", "4b", 0.1249, 0.233, 0.7007]], "relaxed_in": "r²SCAN", "starting_structure": "a calculated one from the Alexandria database"}, "values": {"lines_allowed_by_symmetry": 21, "strongest_line_cm-1": 213, "strongest_line_percent_of_area": 20, "strongest_line_efficiency_1e-9_per_cm_per_sr": 210, "total_efficiency_1e-9_per_cm_per_sr": 1000, "lines": [{"frequency_cm-1": 71, "symmetry": "A″", "area_percent_of_strongest": 66, "kinetic_energy_and_motion": "Bi 75%, Ge 16%"}, {"frequency_cm-1": 92, "symmetry": "A′", "area_percent_of_strongest": 52, "kinetic_energy_and_motion": "Bi 65%, O 23%"}, {"frequency_cm-1": 113, "symmetry": "A″", "area_percent_of_strongest": 15, "kinetic_energy_and_motion": "Bi 91%"}, {"frequency_cm-1": 141, "symmetry": "A′", "area_percent_of_strongest": 27, "kinetic_energy_and_motion": "O 67%, Ge 20%"}, {"frequency_cm-1": 159, "symmetry": "A″", "area_percent_of_strongest": 7, "kinetic_energy_and_motion": "Bi 50%, O 29%, Ge 21%"}, {"frequency_cm-1": 170, "symmetry": "A′", "area_percent_of_strongest": 19, "kinetic_energy_and_motion": "O 55%, Bi 37%"}, {"frequency_cm-1": 200, "symmetry": "A″", "area_percent_of_strongest": 19, "kinetic_energy_and_motion": "O 95%; turns GeO₅ groups"}, {"frequency_cm-1": 213, "symmetry": "A′", "area_percent_of_strongest": 100, "kinetic_energy_and_motion": "O 48%, Ge 33%, Bi 19%"}, {"frequency_cm-1": 258, "symmetry": "A′", "area_percent_of_strongest": 15, "kinetic_energy_and_motion": "O 74%, Ge 15%"}, {"frequency_cm-1": 300, "symmetry": "A″", "area_percent_of_strongest": 6, "kinetic_energy_and_motion": "O 86%; turns GeO₅ groups"}, {"frequency_cm-1": 337, "symmetry": "A′", "area_percent_of_strongest": 15, "kinetic_energy_and_motion": "O 83%; bends GeO₅ groups"}, {"frequency_cm-1": 354, "symmetry": "A′", "area_percent_of_strongest": 16, "kinetic_energy_and_motion": "O 75%, Ge 25%; bends GeO₅ groups"}, {"frequency_cm-1": 369, "symmetry": "A″", "area_percent_of_strongest": 7, "kinetic_energy_and_motion": "O 98%; bends GeO₅ groups"}, {"frequency_cm-1": 386, "symmetry": "A″", "area_percent_of_strongest": 6, "kinetic_energy_and_motion": "O 66%, Ge 30%; stretches Bi–O"}, {"frequency_cm-1": 444, "symmetry": "A′", "area_percent_of_strongest": 37, "kinetic_energy_and_motion": "O 99%; stretches Ge–O antisymmetrically"}, {"frequency_cm-1": 472, "symmetry": "A′", "area_percent_of_strongest": 47, "kinetic_energy_and_motion": "O 83%; bends GeO₅ groups"}, {"frequency_cm-1": 559, "symmetry": "A″", "area_percent_of_strongest": 9, "kinetic_energy_and_motion": "O 99%; stretches Bi–O"}, {"frequency_cm-1": 598, "symmetry": "A″", "area_percent_of_strongest": 4, "kinetic_energy_and_motion": "O 98%; bends GeO₅ groups"}, {"frequency_cm-1": 666, "symmetry": "A′", "area_percent_of_strongest": 8, "kinetic_energy_and_motion": "O 86%; stretches Ge–O antisymmetrically"}, {"frequency_cm-1": 673, "symmetry": "A′", "area_percent_of_strongest": 12, "kinetic_energy_and_motion": "O 87%; stretches Ge–O"}, {"frequency_cm-1": 755, "symmetry": "A′", "area_percent_of_strongest": 6, "kinetic_energy_and_motion": "O 92%; stretches Ge–O"}], "optical_modes_by_where_symmetry_allows_them": {"Raman and infrared": "12A′ + 9A″"}, "mean_electronic_permittivity": 4.52}, "ground_state": {"method": "r²SCAN", "program": "dft", "energy_above_hull_meV_per_atom": 117, "magnetic_order": "none"}, "notes_on_the_results": {"notes": ["The line at 71 cm⁻¹ is 66% as strong as the strongest, so the calculation's error could make them change places.", "In the vibration at 213 cm⁻¹, with the largest move of an atom taken as 0.1 Å, the first-order changes of length include −0.01 to +0.02 Å for Ge–O (1.74 to 1.93 Å long, and changing most at 1.93) and −0.01 to +0.04 Å for Bi–O (2.15 to 2.43 Å long, and changing most at 2.42).", "For the three strongest lines, the sites with at least 15% of the kinetic energy are: Ge (33%), O3 (26%) and Bi (19%) in the A′ line at 213 cm⁻¹; Bi (75%) and Ge (16%) in the A″ line at 71 cm⁻¹; Bi (65%) in the A′ line at 92 cm⁻¹. An element's sites are numbered in the structure's order.", "With a least direct gap of only 2.76 eV in r²SCAN, the Raman strengths are rough, and in our test a gap of 1.2 eV gave ZnO the wrong strongest line. They grow fast as a gap narrows, so any error in the gap shows in them, and a laser of 2.33 eV that is near the real gap, or above it, gives other strengths, by resonance.", "Polar modes are given at their transverse frequencies, with only the Raman area that is scattered within about 15 cm⁻¹ of those. Their longitudinal and oblique waves scatter at other frequencies, up to 782 cm⁻¹, and are left out of the lines, the total and the shares.", "The remaining notes are on the crystal's structure and ground state.", "Another structure of this formula, one from the Materials Project in space group Cmc2_1, lies 109 meV per atom below the crystal.", "Without spin–orbit coupling, a wide gap in r²SCAN of an oxide of Bi is typically within about 10% of the measured edge of absorption."]}, "run_times": {"this_property": ["r²SCAN DFPT Γ-point phonons, permittivity and Born charges with their ground state (8 atoms, 5×5×5 k-mesh, further k-points of its own for the field's response): 45 s on 16 vCPUs (Intel Xeon).", "r²SCAN DFPT Raman tensors and χ⁽²⁾ with their ground state (8 atoms, 4×4×4 k-mesh, 5×5×5 k-mesh for the density and further k-points of its own for the field's response): 3.0 min on 16 vCPUs (Intel Xeon).", "Together these used 59 vCPU-minutes."]}}